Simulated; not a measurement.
{"formula": "V4WPt5", "space_group": "P4/mmm", "property": "relaxed structure and formation energy", "method": {"name": "r²SCAN", "program": "dft", "known_error": "On magnetic metals in our tests, it missed measured formation enthalpies by 0.08 eV per atom and volumes by 2% on average. Its competing phases and elements may have used any of our builds. Put on one zero, their energies agreed within 0.13 meV per atom in nine of ten, but about one magnetic run in fifty ended in another state."}, "notes": ["A learned potential took the relaxation's first steps, and DFT finished it. No distortion of lower symmetry was looked for, except any that an order of spins or orbitals brings, so the crystal may be unstable against one.", "The values with spin–orbit coupling rest on a further run, with no atom moved and the spins started along c. All the others leave it out.", "The hull is built from a list of measured and predicted phases of these elements, in the same method. Most of those were relaxed by a learned potential and then loosely by DFT, which in a few left the potential's cell as it was.", "In our tests the cohesive energies of 22 transition metals missed by 0.4 eV per atom on average, and a compound carries its elements' errors in proportion.", "The states at the Fermi level are averaged over about 0.1 eV.", "A label such as V1 counts that element's sites, in the structure's order.", "The formation energy is relative to bcc V, bcc W and fcc Pt.", "Our list of phases has no other structure of this formula, so none was compared."], "caution": "Some of these results are doubtful; see the notes after them.", "structure": {"cell": {"a": 2.713, "c": 19.697}, "sites": [["V", "2g", 0, 0, 0.2049], ["V", "2g", 0, 0, 0.4017], ["W", "1a", 0, 0, 0], ["Pt", "1d", 0.5, 0.5, 0.5], ["Pt", "2h", 0.5, 0.5, 0.103], ["Pt", "2h", 0.5, 0.5, 0.3047]], "relaxed_in": "r²SCAN", "before_relaxation": {"source": "a calculated one from the Alexandria database", "space_group": "P4/mmm", "cell": {"a": 2.716, "c": 19.759}, "sites": [["V", "2g", 0, 0, 0.2045], ["V", "2g", 0, 0, 0.4014], ["W", "1a", 0, 0, 0], ["Pt", "1d", 0.5, 0.5, 0.5], ["Pt", "2h", 0.5, 0.5, 0.106], ["Pt", "2h", 0.5, 0.5, 0.303]]}}, "values": {"formation_energy_eV_per_atom": -0.548, "energy_above_hull_meV_per_atom": 47, "cohesive_energy_eV_per_atom": 6.05, "band_gap_eV": 0.0, "states_at_fermi_level_per_eV_per_atom": 0.76, "unenhanced_sommerfeld_coefficient_mJ_per_K2_per_mol_of_atoms": 1.79, "density_g_per_cm3": 15.61, "volume_Å3_per_atom": 14.5, "magnetic_order": "antiferromagnetic", "kind_of_order_is_decided_in_this_method": true, "net_moment_μB_per_formula_unit": 0.0, "formation_energy_with_spin_orbit_eV_per_atom": -0.541, "band_gap_with_spin_orbit_eV": 0.0, "states_at_fermi_level_with_spin_orbit_per_eV_per_atom": 0.76, "dimensions_of_bonding": 3, "is_polar": false, "nearest_neighbours_Å": {"Pt–Pt": 2.71, "V–Pt": 2.71, "V–V": 2.71, "W–W": 2.71}, "neighbours": {"V1": "4 V at 2.71 Å and 8 Pt (4 at 2.75 and 4 at 2.78 Å) [cuboctahedron]", "V2": "8 Pt (4 at 2.71 and 4 at 2.73 Å) and 4 V at 2.71 Å [cuboctahedron]", "W": "4 W at 2.71 Å and 8 Pt at 2.79 Å [cuboctahedron]", "Pt1": "4 Pt at 2.71 Å and 8 V at 2.73 Å [cuboctahedron]", "Pt2": "4 Pt at 2.71 Å, 4 V at 2.78 Å and 4 W at 2.79 Å [cuboctahedron]", "Pt3": "8 V (4 at 2.71 and 4 at 2.75 Å) and 4 Pt at 2.71 Å [cuboctahedron]"}, "lowest_mixture_of_other_formulas": [{"formula": "VPt", "space_group": "Pmma", "share_of_atoms": 0.8, "formation_energy_eV_per_atom": -0.678, "structure_is_from": "the Materials Project"}, {"formula": "WPt2", "space_group": "Immm", "share_of_atoms": 0.15, "formation_energy_eV_per_atom": -0.348, "structure_is_from": "the Materials Project"}, {"formula": "W", "share_of_atoms": 0.05}], "energy_above_that_mixture_meV_per_atom": 47}, "notes_on_the_results": {"notes": ["Only some starts reach its moments, and DFT often gives such a metal moments that the real one lacks, so this one's may not be real."]}, "run_times": {"relaxation_and_ground_state": ["The learned potential PET-OMat, first guess at the structure, which DFT may not use (10 atoms): 10 s on 4 vCPUs (AMD EPYC).", "r²SCAN single point, 11 runs (10 atoms): from 9 s (338 k-points, light settings) to 38 s (324 k-points, spin-polarised, light settings) on 4 vCPUs (AMD EPYC), summing to 3.5 min.", "r²SCAN single point, 13 runs (spin-polarised): from 14 s (20 atoms, 169 k-points, light settings) to 83 s (40 atoms, 98 k-points, light settings) on 16 vCPUs (AMD EPYC), summing to 6.4 min.", "r²SCAN relaxation, 2 runs (10 atoms, 256 k-points, 5 steps): 21 to 22 s each on 4 vCPUs (AMD EPYC).", "r²SCAN relaxation, 5 runs: from 12 s (10 atoms, 676 k-points, 4 steps) to 66 s (20 atoms, 324 k-points, spin-polarised, 5 steps) on 16 vCPUs (AMD EPYC), summing to 3.5 min.", "r²SCAN single point with band energies (20 atoms, 324 k-points, bands at 111 k-points, spin-polarised): 50 s on 16 vCPUs (AMD EPYC).", "r²SCAN single point with density of states (20 atoms, 98 k-points, 784-point k-mesh for the density of states, spin-polarised): 30 s on 16 vCPUs (AMD EPYC).", "r²SCAN+SOC single point with density of states (20 atoms, 98 k-points, 784-point k-mesh for the density of states): 2.0 min on 16 vCPUs (AMD EPYC).", "Together these used 3.8 vCPU-hours."]}}